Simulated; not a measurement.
{"formula": "Ca4SnTe5", "space_group": "I4/mmm", "property": "large polarons", "method": {"name": "r²SCAN+rVV10, by Fröhlich's model and Feynman's solution of it, from the band masses, the Born charges and the vibrations at Γ, with the response to a field in r²SCAN", "program": "dft", "known_error": "In our tests on six simple semiconductors and halides, the electrons' coupling lay within 20% of the value that follows from measurements in five (listed by Devreese, arXiv:cond-mat/0004497) and was half of it in CuCl (whose measured phonon we took from memory), and holes, edges of d or f bands and compounds of Pb, Bi or Po weren't tested."}, "notes": ["Spin–orbit coupling is left out. Where an edge is made of the levels of Sn or Te, other than s levels, it can change that carrier's mass severalfold, and the other values change with the mass.", "Masses are in electron masses, at the polar phonons' energy from each band edge, and α is the Fröhlich coupling. The model leaves out short-range forces, which can trap a carrier whatever its α.", "Here k is in the reciprocal vectors of the cell that is given.", "The remaining notes are on the crystal's structure and ground state.", "Without spin–orbit coupling, a narrow gap in r²SCAN+rVV10 of a compound of Sb, Te, Hg or Tl can be too wide as well as too narrow.", "With spin–orbit coupling a gap in r²SCAN+rVV10 is usually too narrow, so it needn't be nearer the real one than the gap without."], "caution": "Some of these results are doubtful; see the notes after them.", "values": {"electron_frohlich_coupling": null, "electron_polaron_binding_meV": null, "electron_polaron_mass_m_e": null, "hole_frohlich_coupling": null, "hole_polaron_binding_meV": null, "hole_polaron_mass_m_e": null, "mean_longitudinal_polar_phonon_meV": null}, "structure": {"cell": {"a": 4.487, "c": 31.831}, "sites": [["Ca", "4e", 0, 0, 0.2003], ["Ca", "4e", 0, 0, 0.3999], ["Sn", "2a", 0, 0, 0], ["Te", "2b", 0, 0, 0.5], ["Te", "4e", 0, 0, 0.1001], ["Te", "4e", 0, 0, 0.3]], "relaxed_in": "r²SCAN+rVV10", "starting_structure": "a calculated one from the Alexandria database"}, "ground_state": {"method": "r²SCAN+rVV10", "program": "dft", "energy_above_hull_meV_per_atom": 9, "magnetic_order": "none"}, "notes_on_the_results": {"notes": ["A polar vibration is so soft that the coupling depends on small errors in the forces. The lowest polar one lies at 10 cm⁻¹, and its kinetic energy is 66% Sn and 33% Te. Adding (2.5 meV)² to the square of each vibration's energy changes the coupling by more than our limit of 8%.", "ε∞ is 10.94 and ε₀ is too large to be sure of, and 1/ε∞ − 1/ε₀, as a mean over directions, is 0.0915. The longitudinal polar modes that screen most lie between 6 and 26 meV. One mean stands for them only roughly. Of all this, only ε∞ counts as a value.", "Electrons, at the zone-boundary point k = (0.5, 0, 0.5): the conductivity mass is 0.15, and α uses ⟨√m⟩² = 0.20. Summed over the polar modes, α is 1.55, and with a mean phonon of 12 meV the length √(ħ/2mω) is 39.2 Å. The polaron is bound by 19.3 meV, and its mass is 0.23. With the band's anisotropy, the coupling is taken to add to the polaron's mass as α = 2.05 would in a round band. By direction and band, the masses run from about 0.091 to 2.6 or more, so one mass stands for them only roughly. None of these numbers for the electrons counts as a value, since they rest on that soft vibration.", "Holes, at the zone-boundary point k = (0.5, 0, 0.5): the conductivity mass is 0.10, and α uses ⟨√m⟩² = 0.15. Summed over the polar modes, α is 1.34, and with a mean phonon of 12 meV the length √(ħ/2mω) is 45.4 Å. The polaron is bound by 16.7 meV, and its mass is 0.15. With the band's anisotropy, the coupling is taken to add to the polaron's mass as α = 1.98 would in a round band. By direction and band, the masses run from about 0.047 to 3.2 or more, so one mass stands for them only roughly. None of these numbers for the holes counts as a value, since they rest on that soft vibration.", "The lowest vibration at Γ, at 10 cm⁻¹, is too near zero to tell whether the crystal would distort.", "With so narrow a calculated gap, ε∞ and a light band's mass can be far off, and the polarons' values with them."]}, "run_times": {"this_property": ["r²SCAN+rVV10 finite-difference Γ-point phonons with their ground state, 2 runs (10 atoms): 78 s (81 k-points) and 3.8 min (288 k-points) on 16 vCPUs (Intel Xeon).", "r²SCAN DFPT permittivity and Born charges with their ground state (10 atoms, 81 k-points, 392-point k-mesh for the density and further k-points of its own for the field's response): 56 s on 16 vCPUs (AMD EPYC).", "r²SCAN+rVV10 single point with band energies (10 atoms, 81 k-points, bands at 105 k-points): 23 s on 16 vCPUs (Intel Xeon).", "Together these used 1.7 vCPU-hours."]}}